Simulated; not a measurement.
{"formula": "HgZnTe2", "space_group": "Pmn2_1", "property": "band gap", "method": {"name": "HSE06, without phonons or spin–orbit coupling, but for the values that name the coupling", "program": "dft"}, "notes": ["The change that spin–orbit coupling makes to the gap is from HSE06 made self-consistent with it.", "In our tests on 16 gaps under 4 eV, HSE06 with the coupling was 0.2 eV narrower than measured on average, and it can be 1 eV narrower in an ionic crystal.", "The remaining notes are on the crystal's structure and ground state.", "The ground state's two gaps alone don't show whether spin–orbit coupling has inverted the bands."], "structure": {"cell": {"a": 4.439, "b": 8.916, "c": 6.302}, "sites": [["Hg", "2a", 0, 0.1388, 0], ["Zn", "2a", 0, 0.6185, -0.0003], ["Te", "2a", 0, 0.3907, 0.2679], ["Te", "2a", 0, 0.8652, 0.2264]], "relaxed_in": "r²SCAN+rVV10", "starting_structure": "a calculated one from the Alexandria database"}, "values": {"band_gap_eV": 0.94, "gap_type": "direct", "valence_top_at": "Γ", "conduction_bottom_at": "Γ", "least_direct_gap_eV": 0.94, "band_gap_with_spin_orbit_eV": 0.68, "least_direct_gap_with_spin_orbit_eV": 0.68}, "ground_state": {"method": "r²SCAN+rVV10", "program": "dft", "energy_above_hull_meV_per_atom": 8, "band_gap_eV": 0.5, "band_gap_with_spin_orbit_eV": 0.28, "magnetic_order": "none"}, "notes_on_the_results": {"notes": ["The remaining notes are on the crystal's structure and ground state.", "Another structure of this formula, one built by analogy in space group I-42d, lies 6 meV per atom below the crystal."], "on_the_method": {"known_error": "In our tests on 27 semiconductors to which it gave under 1 eV, HSE06 missed the measured gap by 0.2 eV on average."}}, "run_times": {"this_property": ["HSE06 single point with band energies, 2 runs (8 atoms): 33 s (45 k-points, bands at 2 k-points) and 40 s (90 k-points, bands at 1 k-point) on 16 vCPUs (AMD EPYC).", "HSE06+SOC single point (8 atoms, 45 k-points): 90 s on 16 vCPUs (AMD EPYC).", "HSE06+SOC single point with band energies (8 atoms, 45 k-points, bands at 7 k-points): 3.9 min on 32 vCPUs (AMD EPYC).", "Together these used 2.8 vCPU-hours."]}}